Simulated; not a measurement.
{"formula": "MgGe2O5", "space_group": "P-1", "property": "self-trapping of a carrier as a small polaron", "of": {"carrier": "electron"}, "method": {"name": "r²SCAN supercell at one k-point, searched from several distortions in PBEsol, with the carrier's self-interaction avoided by taking its energy from an orbital of the distorted, neutral cell and its forces from a run with a twentieth of it, and corrected for the cell's size", "program": "VASP 6.6.1, with our DFT code for the permittivities, and pydefect 0.10.1 for the correction", "known_error": "In 34 cases in oxides and halides, of which only three were free holes, it agreed with measurement on whether a carrier traps itself."}, "notes": ["A starting distortion around a single atom was calculated for Ge, and for no other element.", "The remaining notes are on the crystal's structure and ground state.", "The gap in r²SCAN is typically 20 to 30% too narrow, by our tests."], "caution": "The crystal's structure or ground state is in some doubt; see the notes after the results.", "structure": {"cell": {"a": 5.081, "b": 5.491, "c": 6.727, "alpha": 105.87, "beta": 97.64, "gamma": 111.55}, "sites": [["Mg", "2i", 0.3628, 0.7321, 0.2604], ["Ge", "1a", 0, 0, 0], ["Ge", "1b", 0, 0, 0.5], ["Ge", "2i", 0.3083, 0.678, 0.7593], ["O", "2i", 0.0087, 0.356, 0.1507], ["O", "2i", 0.1215, 0.9542, 0.2504], ["O", "2i", 0.2847, 0.8559, 0.5776], ["O", "2i", 0.3122, 0.359, 0.6218], ["O", "2i", 0.408, 0.1965, 0.0045]], "relaxed_in": "r²SCAN", "starting_structure": "a guess, made by putting other elements into another crystal's structure, and relaxing or resizing it with learned potentials"}, "values": {"trapping_energy_eV": 0.0}, "ground_state": {"method": "r²SCAN", "program": "our DFT code", "energy_above_hull_meV_per_atom": 33, "magnetic_order": "none"}, "notes_on_the_results": {"notes": ["The supercell has 80 atoms, and its images lie 9.6 Å apart. In that cell, at one mean-value k-point, away from Γ, VASP relaxed four starting distortions with PBEsol, and then with r²SCAN the lowest that stayed localised and the likeliest that didn't. In r²SCAN, at that k-point, the undistorted cell's lowest empty orbital is 54% on O and 43% on Ge, counting only what lies within spheres about the atoms, which would miss much of it if it is s-like. The electron's level is the energy of the lowest empty orbital of the distorted, neutral cell.", "A localised electron is only metastable, and costs 0.50 eV more than a free one at the conduction-band bottom. So the trapping energy is given as 0. Its level lies 1.03 eV below that edge, and the distortion costs 1.53 eV.", "34% of its orbital is on one Ge, with 34% in all on three O nearby. The Ge's 4 bonds to O, of 1.77 to 1.79 Å, lengthen by between 0.07 and 0.17 Å.", "These energies already include pydefect's correction for the cell's small size, mostly for the ions' polarisation beyond it. It lowers the electron's energy by 0.40 eV and deepens its level by 0.80 eV, but those parts depend on the supercell, and only the totals belong to the crystal. The correction uses a high-frequency permittivity of 3.4 to 3.6 by axis, and a static permittivity of 10.5 to 12.9 by axis.", "The remaining notes are on the crystal's structure and ground state.", "Learned potentials relaxed some other structures of this formula and put them higher, and DFT didn't calculate them, so one may still be lower."]}, "run_times": {"this_property": ["Our DFT code, r²SCAN single point (16 atoms, 60 k-points): 7 s on 4 vCPUs (AMD EPYC).", "Our DFT code, r²SCAN DFPT Γ-point phonons, permittivity and Born charges with their ground state (16 atoms, 60 k-points, further k-points of its own for the field's response): 37 s on 16 vCPUs (AMD EPYC).", "pydefect, finite-size charge corrections, 5 runs: 3 to 5 s each on 4 vCPUs (AMD EPYC), summing to 19 s."]}}